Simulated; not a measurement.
{"series": "A molecule parts over two of the surface's atoms (the etchant: HF; the surface: GaN(10-10), with one NH₂ on each top Ga and one H on each top N; the atoms to which its halves are drawn: Ga and NH)", "what_changes": "the proton's relay", "about": "These values are gathered from the members' own records, and the series may have further members that aren't given here. A pair of members is compared in the methods that have both. The methods disagree on it if two put it in opposite orders, each by more than any stated margin, and it's otherwise too close to tell if one is within that margin. Signs are counted likewise. A percentage is null where the mean size is within the margin. Agreement between methods doesn't show that they're right.", "quantities": [{"quantity": "the adsorption energy, in eV", "methods_and_checks": ["Plane-wave PAW DFT on slabs in VASP 6.6.1, with no zero-point terms. A learned potential proposed the structures, r²SCAN+rVV10 converged them, and any other method is a single point on those. This sort of step hasn't been checked against measurements. Where 17 saddles from the same search were set against experiments, mostly for small molecules on silicon and metals, r²SCAN+rVV10's energy from the gas was off by 0.38 eV on average (70% of their mean size), and too low in 16. These checks, and any counts of repeated searches, are from calculations in our DFT code, another code. The quickest 26 of 28 steps that were searched afresh in both codes had the same sort of outcome, though in one a search found only a part of the path. Their r²SCAN+rVV10 barriers and other energies differed by a mean 0.018 eV (under 2%), and by at most 0.05 eV but for two reaction energies (0.13 and 0.28 eV), whose searches probably found different products. The other 2 weren't compared. RPBE has no dispersion term, so can put a state that dispersion binds, as it does a large adsorbed molecule, far too high. The methods' agreement is therefore also counted without it."], "members": [{"member": "H₂O", "note": "Its own record lists a doubt.", "r²SCAN+rVV10": -1.56, "HSE06-D3(BJ)": -1.45, "rev-vdW-DF2": -1.44, "RPBE": -0.76}, {"member": "NH₃", "note": "Its own record lists a doubt. Its path starts with one bond already parted, for which no saddle was located.", "r²SCAN+rVV10": -1.22, "HSE06-D3(BJ)": -1.08, "rev-vdW-DF2": -1.06, "RPBE": -0.34}, {"member": "none", "note": "Its own record lists a doubt.", "r²SCAN+rVV10": -0.66, "HSE06-D3(BJ)": -0.58, "rev-vdW-DF2": -0.57, "RPBE": -0.27}], "agreement": {"margin": 0.03, "all methods but RPBE": {"on_each_member's_sign": {"agree": 3, "disagree": 0}, "on_each_pair's_order": {"agree": 3, "disagree": 0}}, "all methods": {"on_each_member's_sign": {"agree": 3, "disagree": 0}, "on_each_pair's_order": {"agree": 3, "disagree": 0}}, "HSE06-D3(BJ) against r²SCAN+rVV10": {"on_each_member's_sign": {"agree": 3, "disagree": 0}, "on_each_pair's_order": {"agree": 3, "disagree": 0}, "mean_difference": 0.11, "mean_absolute_difference_as_percent_of_the_mean_size": 9.6, "mean_absolute_difference_in_changes_between_members_as_percent_of_their_mean_size": 6.7}, "rev-vdW-DF2 against r²SCAN+rVV10": {"on_each_member's_sign": {"agree": 3, "disagree": 0}, "on_each_pair's_order": {"agree": 3, "disagree": 0}, "mean_difference": 0.123, "mean_absolute_difference_as_percent_of_the_mean_size": 10.8, "mean_absolute_difference_in_changes_between_members_as_percent_of_their_mean_size": 7.8}, "RPBE against r²SCAN+rVV10": {"on_each_member's_sign": {"agree": 3, "disagree": 0}, "on_each_pair's_order": {"agree": 3, "disagree": 0}, "mean_difference": 0.69, "mean_absolute_difference_as_percent_of_the_mean_size": 60.2, "mean_absolute_difference_in_changes_between_members_as_percent_of_their_mean_size": 54.4}}}]}